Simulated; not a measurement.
{"formula": "PdPtZn3", "space_group": "Cmcm", "property": "optical response and colour of a metal", "method": {"name": "r²SCAN", "program": "dft", "known_error": "In our tests on 21 metals, its reflectance near 633 nm missed the measured one by 4 percentage points in the median, but by 19 to 28 in copper, TiN and AuAl₂, and in an earlier test by 38 in VN."}, "notes": ["The spectrum is that of independent particles, without local fields or spin–orbit coupling. The free electrons' damping isn't calculated, but taken as 0.1 eV. The transitions between bands are smeared by 0.1 eV, and their lifetimes, which would smooth peaks and dips, are left out.", "A reflectance is a flat surface's at normal incidence, and the colour is that of its mirror reflection in daylight. They and ε are means over polarisations. The film is free-standing and has that mean ε, and the sunlight is AM1.5G. The sphere is far smaller than the wavelength, and a value for a range is a mean over photon energy.", "The lowest plasmon is taken as the first energy at which ε₁ rises through zero with an ε₂ under 2, or under 5 if that zero is sharp."], "structure": {"cell": {"a": 4.409, "b": 14.429, "c": 4.404}, "sites": [["Pd", "4c", 0, 0.1477, 0.25], ["Pt", "4c", 0, 0.3535, 0.25], ["Zn", "4c", 0, 0.5493, 0.25], ["Zn", "4c", 0, 0.75, 0.25], ["Zn", "4c", 0, 0.9505, 0.25]], "relaxed_in": "r²SCAN", "starting_structure": "a calculated one from the Alexandria database"}, "values": {"unscreened_plasma_energy_of_free_electrons_eV": 6.87, "least_unscreened_plasma_energy_over_polarisations_eV": 5.61, "polarisation_of_plasmon_and_onset": "along c", "lowest_plasmon_eV": null, "interband_onset_eV": null, "reflectance_percent": {"450 nm": 54, "550 nm": 62, "633 nm": 67, "650 nm": 68}, "permittivity_at_633_nm": {"ε1": -9.2, "ε2": 13}, "interband_ε2": {"0.5 eV": 50, "0.75 eV": 36, "1 eV": 29, "1.25 eV": 17, "1.5 eV": 13, "2 eV": 12, "3 eV": 7.1, "5 eV": 7.7}, "plasmonic_quality_−ε1/ε2_at_633_nm": 0.72, "colour_CIELAB": {"L*": 83, "a*": 0, "b*": 7, "C*": 7}, "sunlight_absorbed_by_an_opaque_piece_percent": 29, "daylight_through_a_10_nm_film_percent": 33, "width_of_hyperbolic_range_eV": 0.0, "absorption_of_a_small_sphere_in_water_um2_per_um3": {"400 to 700 nm": 26, "700 to 1350 nm": 3.5}, "mean_interband_ε2_from_800_to_2500_nm": 27}, "ground_state": {"method": "r²SCAN", "program": "dft", "energy_above_hull_meV_per_atom": 42, "magnetic_order": "none"}, "notes_on_the_results": {"notes": ["The free electrons' plasma energy is 6.87 eV (7.4 along a, 5.6 along b and 7.5 along c). The plasmon is given for light polarised along c, where the crystal conducts best. That polarisation's ε₁ first rises through zero at 3.60 eV, but with an ε₂ of 6.0 that is too damped to count as a plasmon. That polarisation has no plasmon up to 24 eV.", "Up to 8 eV, the mean ε₂ of the transitions between bands has a local peak of 8.0 at 4.6 eV. For light polarised along c, the ε₂ of the transitions between bands is already over 1 at 0.3 eV, the lowest energy that is looked at, so no onset is given.", "At 633 nm, depending on the polarisation, it reflects 70% along a, 61% along b and 69% along c, a contrast of 9 points.", "The absorption of a small sphere of it in water has no strong, clear peak between 0.5 and 5 eV, but rises to 58 μm² per μm³ by 5 eV. The sphere's plasmon needs ε₁ near −3.5 and a small ε₂.", "From 3.61 eV to 4.50 eV, ε₁ is negative for one polarisation and positive for another, and that is the widest of several such stretches. But to count as hyperbolic it has to be larger in size than ε₂ in both, and no such range is 0.05 eV wide. Within that stretch it comes nearest at 3.80 eV, where ε is 0.76 + 5.8i along a, −1.1 + 8.0i along b and 0.84 + 6.0i along c."]}, "run_times": {"this_property": ["r²SCAN single point with independent-particle optics (10 atoms, 400 k-points, 100-point k-mesh for the optics, 140 bands, k·p interpolation between the k-points): 88 s on 4 vCPUs (AMD EPYC)."]}}